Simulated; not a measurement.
{"formula": "Sc4SnC2Sb", "space_group": "P-6m2", "property": "optical response and colour of a metal", "method": {"name": "r²SCAN", "program": "dft", "known_error": "In our tests on 21 metals, its reflectance near 633 nm missed the measured one by 4 percentage points in the median, but by 19 to 28 in copper, TiN and AuAl₂, and in an earlier test by 38 in VN."}, "notes": ["The spectrum is that of independent particles, without local fields or spin–orbit coupling. The free electrons' damping isn't calculated, but taken as 0.1 eV. The transitions between bands are smeared by 0.1 eV, and their lifetimes, which would smooth peaks and dips, are left out.", "The lowest plasmon is taken as the first energy at which ε₁ rises through zero with an ε₂ under 2, or under 5 if that zero is sharp. The strongest peak of energy loss can lie far higher. Over 8 eV ε₁ often grazes zero, so the plasmon can be many eV wide, and another zero could have counted. Its energy hasn't been tested against measurement."], "structure": {"cell": {"a": 3.399, "c": 14.494}, "sites": [["Sc", "2g", 0, 0, 0.3362], ["Sc", "2h", "1/3", "2/3", 0.1703], ["Sn", "1a", 0, 0, 0], ["C", "2i", "2/3", "1/3", 0.2544], ["Sb", "1d", "1/3", "2/3", 0.5]], "relaxed_in": "r²SCAN", "starting_structure": "a calculated one from the Open Quantum Materials Database"}, "values": {"unscreened_plasma_energy_of_free_electrons_eV": 4.54, "least_unscreened_plasma_energy_over_polarisations_eV": 0.81, "polarisation_of_plasmon_and_onset": "across c", "lowest_plasmon_eV": 14.33, "interband_onset_eV": null, "reflectance_percent": {"450 nm": 44, "550 nm": 52, "633 nm": 54, "650 nm": 53}, "permittivity_at_633_nm": {"ε1": -0.25, "ε2": 17}, "interband_ε2": {"0.5 eV": 7.3, "0.75 eV": 36, "1 eV": 20, "1.25 eV": 22, "1.5 eV": 17, "2 eV": 16, "3 eV": 9.5, "5 eV": 7.6}, "plasmonic_quality_−ε1/ε2_at_633_nm": 0.01, "colour_CIELAB": {"L*": 78, "a*": 0, "b*": 8, "C*": 8}, "sunlight_absorbed_by_an_opaque_piece_percent": 46, "daylight_through_a_10_nm_film_percent": 29, "width_of_hyperbolic_range_eV": 0.32, "absorption_of_a_small_sphere_in_water_um2_per_um3": {"400 to 700 nm": 19, "700 to 1350 nm": 5.1}, "mean_interband_ε2_from_800_to_2500_nm": 22}, "ground_state": {"method": "r²SCAN", "program": "dft", "energy_above_hull_meV_per_atom": 12, "magnetic_order": "none"}, "notes_on_the_results": {"notes": ["A reflectance is a flat surface's at normal incidence, and the colour is that of its mirror reflection in daylight. They and ε are means over polarisations. The film is free-standing, and the sunlight is AM1.5G. The sphere is far smaller than the wavelength, and a value for a range is a mean over photon energy.", "The crystal is so anisotropic that the film is calculated from the whole tensor of ε, and not from its mean. The film's value is the daylight that passes through flat grains which are much wider than the wavelength, averaged over all their orientations, for unpolarised light that falls face on. A single crystal 10 nm thick would pass 27 to 32%, depending on its orientation. A film whose grains are far smaller than its thickness would pass 30%, by Bruggeman's effective medium. We haven't tested either model of the grains against a measured film, and grains of a size between them can give a value outside both.", "The free electrons' plasma energy is 4.54 eV (5.5 across c and 0.8 along c). The plasmon is given for light polarised across c, where the crystal conducts best. That polarisation's ε₁ first rises through zero at 0.69 eV, but with an ε₂ of 31 that is too damped to count as a plasmon. The lowest zero that is sharp, or has little loss, is the plasmon at 14.33 eV.", "Up to 8 eV, the mean ε₂ of the transitions between bands has local peaks of 46 at 0.8 eV and 12 at 4.4 eV. For light polarised across c, the ε₂ of the transitions between bands is already over 1 at 0.3 eV, the lowest energy that is looked at, so no onset is given. A clear window, in which it stays under 1 just above the plasmon, is looked for only where the plasmon lies under 5 eV.", "At 633 nm, by axis, ε is −7.0 + 19i across c and 13 + 12i along c. Depending on the polarisation, it reflects 61% across c and 41% along c, a contrast of 20 points.", "The absorption of a small sphere of it in water has no strong, clear peak between 0.5 and 5 eV, but rises to 68 μm² per μm³ by 5 eV. The sphere's plasmon needs ε₁ near −3.5 and a small ε₂.", "From 0.3 eV, the lowest energy that is looked at, to 0.62 eV the crystal is hyperbolic: ε₁ is negative for one polarisation and positive for another, and in both larger in size than ε₂. The loss matters least at 0.40 eV, where ε is −143 + 48i across c and 20 + 15i along c. Its upper end is set by the negative ε₁, and just beyond it ε is −20 + 21i across c."]}, "run_times": {"this_property": ["r²SCAN single point with independent-particle optics (8 atoms, 507 k-points, 105 bands, k·p interpolation between the k-points): 52 s on 4 vCPUs (AMD EPYC)."]}}